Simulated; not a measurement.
{"formula": "Pd4CuAg4", "space_group": "I4/mmm", "property": "relaxed structure and formation energy", "method": {"name": "r²SCAN", "program": "dft", "known_error": "On alloys and other crystals with few anions or none in our tests, it missed measured formation enthalpies by 0.05 eV per atom and volumes by 1.5% on average. Its competing phases and elements may have used any of our builds. Put on one zero, their energies agreed within 0.13 meV per atom in nine of ten, but about one magnetic run in fifty ended in another state."}, "notes": ["A learned potential took the relaxation's first steps, and DFT finished it. No distortion of lower symmetry was looked for, except any that an order of spins or orbitals brings, so the crystal may be unstable against one.", "The hull is built from a list of measured and predicted phases of these elements, in the same method. Most of those were relaxed by a learned potential and then loosely by DFT, which in a few left the potential's cell as it was.", "In our tests the cohesive energies of 22 transition metals missed by 0.4 eV per atom on average, and a compound carries its elements' errors in proportion.", "The states at the Fermi level are averaged over about 0.1 eV.", "The formation energy is relative to fcc Pd (ferromagnetic in r²SCAN, unlike the real metal; the moments lower that metal by about 10 meV per Pd atom), fcc Cu and fcc Ag.", "Our list of phases has no other structure of this formula, so none was compared."], "structure": {"cell": {"a": 8.352, "c": 4.009}, "sites": [["Pd", "8i", 0.3325, 0, 0], ["Cu", "2a", 0, 0, 0], ["Ag", "8h", 0.3352, 0.3352, 0]], "relaxed_in": "r²SCAN", "before_relaxation": {"source": "a calculated one from the Alexandria database", "space_group": "I4/mmm", "cell": {"a": 8.488, "c": 4.036}, "sites": [["Pd", "8i", 0.3333, 0, 0], ["Cu", "2a", 0, 0, 0], ["Ag", "8h", 0.335, 0.335, 0]]}}, "values": {"formation_energy_eV_per_atom": -0.044, "energy_above_hull_meV_per_atom": 42, "cohesive_energy_eV_per_atom": 3.57, "band_gap_eV": 0.0, "states_at_fermi_level_per_eV_per_atom": 0.31, "unenhanced_sommerfeld_coefficient_mJ_per_K2_per_mol_of_atoms": 0.73, "density_g_per_cm3": 10.93, "volume_Å3_per_atom": 15.54, "magnetic_order": "none", "dimensions_of_bonding": 3, "is_polar": false, "nearest_neighbours_Å": {"Ag–Ag": 2.75, "Pd–Cu": 2.78}, "neighbours": {"Pd": "1 Cu at 2.78 Å, 5 Pd (1 at 2.80 and 4 at 2.82 Å) and 6 Ag (2 at 2.80 and 4 at 2.81 Å) [cuboctahedron]", "Cu": "4 Pd at 2.78 Å and 8 Ag at 2.79 Å [cuboctahedron]", "Ag": "4 Ag (2 at 2.75 and 2 at 2.84 Å), 2 Cu at 2.79 Å and 6 Pd (2 at 2.80 and 4 at 2.81 Å) [cuboctahedron]"}, "lowest_mixture_of_other_formulas": [{"formula": "Pd4Ag5", "space_group": "C2/m", "share_of_atoms": 0.714, "formation_energy_eV_per_atom": -0.076, "structure_is_from": "Alexandria"}, {"formula": "PdCu", "space_group": "Pm-3m", "share_of_atoms": 0.222, "formation_energy_eV_per_atom": -0.124, "structure_is_from": "the Materials Project"}, {"formula": "PdAg3", "space_group": "P4/mmm", "share_of_atoms": 0.064, "formation_energy_eV_per_atom": -0.075, "structure_is_by_analogy": true}], "energy_above_that_mixture_meV_per_atom": 42}, "notes_on_the_results": {"notes": ["No lower state came from starting with parallel spins."]}, "run_times": {"relaxation_and_ground_state": ["The learned potential PET-MAD, first guess at the structure, which DFT may not use (9 atoms): 18 s on 4 vCPUs (AMD EPYC).", "r²SCAN single point, 5 runs (9 atoms): from 9 s (81 k-points, spin-polarised) to 18 s (320 k-points, spin-polarised, light settings) on 4 vCPUs (AMD EPYC), summing to 69 s.", "r²SCAN relaxation (9 atoms, 320 k-points, 6 steps): 20 s on 4 vCPUs (Intel Xeon).", "r²SCAN relaxation (9 atoms, 648 k-points, 4 steps): 14 s on 16 vCPUs (AMD EPYC).", "r²SCAN single point with band energies (9 atoms, 320 k-points, bands at 150 k-points): 27 s on 4 vCPUs (AMD EPYC).", "Together these used 13 vCPU-minutes."]}}